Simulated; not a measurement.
{"material": "amorphous Hf₀.₈Al₀.₂O₁.₉ on Si₃Ge", "family": "amorphous insulators on silicon, germanium and other cubic channels", "design": {"channel": "Si3Ge", "host": "Hf", "guest": "Al", "share": 0.2, "nitrogen": 0}, "what": "one cell of amorphous Hf₀.₈Al₀.₂O₁.₉", "formula": "Al8Hf32O76", "method": "Quenched from the melt with the learned potential PET-MAD, which also gave the vibrations, and relaxed with its cell in r²SCAN (our DFT code). The gap with vibrations is from one snapshot, so its difference from the gap at rest is noisy. A gap is at Γ. It passes over one filled level for every 20 anions, and up to as many empty ones that are spread over fewer than ten atoms. The optical permittivity is from r²SCAN in VASP.", "check_against_measurements": {"summary": "This method failed its check, against internal photoemission from one group on 12 channels and photoemission from seven groups on silicon. Between channels, a change in the insulator's conduction edge over the channel's valence edge was 0.68 eV off (root mean square), where 0.5 was allowed and predicting no change gives 0.70. A change of insulator was 0.69 eV off for electrons, against 0.64, and 0.87 for holes, against 0.92. Without silica, both were about twice as far off as predicting no change. Against internal photoemission, the conduction edges of insulators other than silica lay 0.5 eV too low on silicon, on average, and 0.5 eV too high on germanium. Barriers for holes were 0.7 eV too high on average, and Al₂O₃'s and HfO₂'s on silicon 0.9 to 2.3 eV too high. Nine of the alloy channels weren't compared, SiGe among them. The channel's gap, which the barrier for electrons subtracts, is unchecked, as are the density, the permittivity and the bonds.", "properties": {}}, "caveats": ["By our own rule, a cell is partly crystallised if its cations' strongest Bragg peak is over half a perfect crystal's. Glassy ones have 0.15 to 0.4 of it, and some lie between.", "The hybrid's gaps of these glasses can miss those of real films by about 2 eV either way. Silica's is 9.9 eV against a measured 8.9 (Afanas'ev and Stesmans, 2000)."], "quench_ps": 13.8, "partly_crystallised": false, "density_g_cm3": 7.901, "optical_permittivity_zz": 3.851, "gap_ev": {"r2scan": 4.499, "hse06": 5.578, "dielectric_dependent_pbe0": 6.429, "dielectric_dependent_pbe0_with_vibrations": 6.259}, "cations": {"Al": {"anions_around": 4.5, "median_bond_angstrom": 1.789}, "Hf": {"anions_around": 6.281, "median_bond_angstrom": 2.099}}, "largest_force_left_ev_angstrom": 0.024, "structure_from_learned_potential": {"lattice_angstrom": [[11.47, 0.0, 0.0], [0.0, 11.47, 0.0], [0.0, 0.0, 11.47]], "sites_fractional": [["O", 0.2892, 0.624, 0.2348], ["O", 0.5153, 0.3453, 0.5425], ["O", 0.3064, 0.5273, 0.4312], ["O", 0.6963, 0.218, 0.5974], ["Hf", 0.4839, 0.9144, 0.4589], ["O", 0.2959, 0.237, 0.6405], ["O", 0.2315, 0.4608, 0.6869], ["Hf", 0.0032, 0.4035, 0.1648], ["Hf", 0.2566, 0.707, 0.3943], ["Hf", 0.1394, 0.6131, 0.6996], ["O", 0.7586, 0.145, 0.363], ["Al", 0.1085, 0.8515, 0.0215], ["Hf", 0.1255, 0.2603, 0.3577], ["O", 0.1311, 0.851, 0.424], ["Hf", 0.0156, 0.9742, 0.5094], ["O", 0.1247, 0.6473, 0.5233], ["Hf", 0.6658, 0.753, 0.3009], ["Hf", 0.8447, 0.0196, 0.9943], ["Hf", 0.6102, 0.3414, 0.7023], ["Hf", 0.7146, 0.7005, 0.8864], ["O", 0.9945, 0.6977, 0.2938], ["O", 0.3523, 0.3878, 0.1053], ["O", 0.0365, 0.1404, 0.982], ["O", 0.2487, 0.7439, 0.7351], ["Hf", 0.9663, 0.7073, 0.4623], ["Hf", 0.2812, 0.071, 0.5852], ["O", 0.3185, 0.2859, 0.3564], ["O", 0.859, 0.3127, 0.1051], ["O", 0.5306, 0.7148, 0.2061], ["O", 0.8595, 0.0311, 0.5702], ["O", 0.7827, 0.5356, 0.8727], ["Al", 0.0579, 0.2891, 0.9372], ["O", 0.7228, 0.3485, 0.3146], ["O", 0.5093, 0.1332, 0.4092], ["O", 0.9524, 0.3947, 0.9062], ["O", 0.2811, 0.1179, 0.0015], ["Hf", 0.7756, 0.3557, 0.9401], ["Hf", 0.9085, 0.731, 0.1474], ["O", 0.4119, 0.7505, 0.464], ["O", 0.2837, 0.0439, 0.7727], ["O", 0.4954, 0.2052, 0.1704], ["O", 0.7478, 0.7334, 0.7218], ["O", 0.9718, 0.9925, 0.3394], ["O", 0.6888, 0.0028, 0.7056], ["O", 0.3768, 0.3642, 0.8868], ["Hf", 0.5632, 0.6337, 0.5579], ["O", 0.6045, 0.3567, 0.8789], ["O", 0.955, 0.8994, 0.0535], ["O", 0.9888, 0.1931, 0.6943], ["O", 0.3655, 0.606, 0.0167], ["O", 0.145, 0.1044, 0.4522], ["O", 0.6505, 0.4129, 0.0829], ["Hf", 0.9776, 0.5866, 0.9337], ["Hf", 0.079, 0.0652, 0.8028], ["O", 0.7884, 0.1806, 0.9003], ["O", 0.4964, 0.439, 0.2821], ["Hf", 0.1089, 0.327, 0.6661], ["O", 0.7079, 0.9252, 0.9527], ["O", 0.4483, 0.9955, 0.6116], ["O", 0.7873, 0.343, 0.743], ["O", 0.1438, 0.5518, 0.8765], ["Al", 0.5402, 0.0305, 0.7299], ["Hf", 0.8181, 0.145, 0.7179], ["O", 0.1279, 0.0001, 0.6442], ["Al", 0.5593, 0.8928, 0.9628], ["O", 0.1438, 0.4176, 0.2696], ["O", 0.4689, 0.9328, 0.0773], ["O", 0.8162, 0.0912, 0.1591], ["O", 0.3239, 0.9841, 0.4372], ["O", 0.1397, 0.1544, 0.2201], ["O", 0.2753, 0.8167, 0.9957], ["O", 0.1607, 0.247, 0.8287], ["O", 0.5073, 0.1828, 0.7436], ["O", 0.9576, 0.2897, 0.3024], ["Hf", 0.6528, 0.4885, 0.2441], ["Hf", 0.3447, 0.4115, 0.554], ["Hf", 0.8419, 0.5278, 0.6881], ["Hf", 0.8024, 0.9837, 0.3092], ["O", 0.1507, 0.9534, 0.1303], ["O", 0.9348, 0.545, 0.1063], ["Al", 0.1517, 0.0981, 0.0812], ["Hf", 0.3538, 0.1945, 0.8423], ["O", 0.4824, 0.1622, 0.9639], ["Al", 0.4133, 0.1776, 0.2989], ["O", 0.913, 0.0157, 0.8172], ["Hf", 0.2986, 0.8706, 0.8366], ["O", 0.6267, 0.6044, 0.4013], ["O", 0.3434, 0.0622, 0.2291], ["O", 0.9966, 0.4508, 0.6612], ["Al", 0.822, 0.2331, 0.2406], ["Hf", 0.38, 0.7456, 0.1267], ["O", 0.5631, 0.7396, 0.9516], ["Hf", 0.3241, 0.4542, 0.2687], ["O", 0.9524, 0.8286, 0.5932], ["O", 0.1269, 0.9172, 0.8803], ["O", 0.8577, 0.5962, 0.5303], ["O", 0.0645, 0.7061, 0.0406], ["O", 0.6043, 0.8112, 0.5597], ["O", 0.8044, 0.8265, 0.4293], ["O", 0.6156, 0.9235, 0.3449], ["Hf", 0.2738, 0.4776, 0.9696], ["O", 0.4776, 0.9334, 0.8354], ["O", 0.1287, 0.3722, 0.0434], ["O", 0.8535, 0.7166, 0.9761], ["Hf", 0.7722, 0.8696, 0.6085], ["Hf", 0.5026, 0.3241, 0.0345], ["Al", 0.4163, 0.0787, 0.0887], ["O", 0.6606, 0.5121, 0.6506], ["O", 0.7806, 0.8488, 0.1974], ["O", 0.4322, 0.5471, 0.6207], ["Hf", 0.6329, 0.2453, 0.4394], ["O", 0.1548, 0.3462, 0.5054], ["O", 0.9711, 0.6412, 0.7633], ["O", 0.294, 0.8307, 0.2646], ["O", 0.7602, 0.6294, 0.2136], ["Hf", 0.1973, 0.9781, 0.3006]]}, "structure_after_r2scan": {"lattice_angstrom": [[11.408, -0.315, 0.511], [-0.315, 11.313, 0.12], [0.511, 0.12, 11.667]], "sites_fractional": [["O", 0.2524, 0.6544, 0.2618], ["O", 0.5414, 0.3489, 0.5468], ["O", 0.3118, 0.5349, 0.4236], ["O", 0.7043, 0.2148, 0.6107], ["Hf", 0.5101, 0.8827, 0.4928], ["O", 0.3001, 0.2628, 0.587], ["O", 0.2452, 0.4625, 0.6555], ["Hf", 0.9904, 0.3806, 0.1434], ["Hf", 0.2738, 0.7355, 0.4105], ["Hf", 0.1497, 0.6048, 0.6955], ["O", 0.7447, 0.1188, 0.38], ["Al", 0.1018, 0.8494, 0.0117], ["Hf", 0.1115, 0.2602, 0.3396], ["O", 0.1189, 0.86, 0.4184], ["Hf", 0.0324, 0.0031, 0.5121], ["O", 0.13, 0.6628, 0.5283], ["Hf", 0.6182, 0.7406, 0.2812], ["Hf", 0.837, 0.0111, 0.0025], ["Hf", 0.6224, 0.3395, 0.7083], ["Hf", 0.713, 0.6973, 0.9027], ["O", 0.9617, 0.7108, 0.3065], ["O", 0.34, 0.372, 0.1045], ["O", 0.0288, 0.1301, 0.971], ["O", 0.2667, 0.7397, 0.7232], ["Hf", 0.9755, 0.7307, 0.4708], ["Hf", 0.3163, 0.0861, 0.5515], ["O", 0.2933, 0.3094, 0.3324], ["O", 0.8279, 0.3024, 0.1151], ["O", 0.5067, 0.7295, 0.1699], ["O", 0.8866, 0.0592, 0.5963], ["O", 0.7932, 0.5312, 0.8793], ["Al", 0.0508, 0.2795, 0.9032], ["O", 0.687, 0.3148, 0.3259], ["O", 0.4487, 0.1553, 0.4144], ["O", 0.9518, 0.394, 0.9307], ["O", 0.2738, 0.1028, 0.9895], ["Hf", 0.7699, 0.3503, 0.9522], ["Hf", 0.893, 0.7167, 0.155], ["O", 0.4569, 0.7403, 0.4098], ["O", 0.3063, 0.0433, 0.7412], ["O", 0.4994, 0.2109, 0.1667], ["O", 0.7662, 0.7434, 0.7461], ["O", 0.9844, 0.0207, 0.3484], ["O", 0.6969, 0.0097, 0.7292], ["O", 0.3815, 0.3674, 0.8829], ["Hf", 0.64, 0.6267, 0.5609], ["O", 0.6105, 0.3527, 0.8817], ["O", 0.9487, 0.8966, 0.0499], ["O", 0.9915, 0.2232, 0.7632], ["O", 0.3199, 0.5858, 0.0738], ["O", 0.1955, 0.0921, 0.4211], ["O", 0.6458, 0.4145, 0.0796], ["Hf", 0.9785, 0.5862, 0.9399], ["Hf", 0.0764, 0.0572, 0.7986], ["O", 0.7829, 0.1716, 0.9158], ["O", 0.4834, 0.4699, 0.2605], ["Hf", 0.1263, 0.3094, 0.6455], ["O", 0.7029, 0.8997, 0.964], ["O", 0.5172, 0.044, 0.5769], ["O", 0.7997, 0.3406, 0.7509], ["O", 0.1525, 0.5454, 0.8742], ["Al", 0.5504, 0.0435, 0.723], ["Hf", 0.8225, 0.1556, 0.7343], ["O", 0.1331, 0.0768, 0.6318], ["Al", 0.5493, 0.8825, 0.9494], ["O", 0.1262, 0.4197, 0.2484], ["O", 0.4543, 0.9325, 0.0623], ["O", 0.8125, 0.076, 0.1698], ["O", 0.3331, 0.9094, 0.5113], ["O", 0.1221, 0.1563, 0.2034], ["O", 0.2709, 0.8095, 0.9801], ["O", 0.1833, 0.2413, 0.8138], ["O", 0.5062, 0.1895, 0.7454], ["O", 0.939, 0.2822, 0.2897], ["Hf", 0.6491, 0.4667, 0.2457], ["Hf", 0.3821, 0.4393, 0.5382], ["Hf", 0.864, 0.5217, 0.7036], ["Hf", 0.8116, 0.9681, 0.3233], ["O", 0.1426, 0.9488, 0.1187], ["O", 0.9291, 0.5335, 0.118], ["Al", 0.1366, 0.0994, 0.0688], ["Hf", 0.3525, 0.1908, 0.8459], ["O", 0.477, 0.1658, 0.9634], ["Al", 0.3917, 0.2004, 0.2855], ["O", 0.9076, 0.0051, 0.8183], ["Hf", 0.303, 0.8701, 0.8202], ["O", 0.6477, 0.5965, 0.394], ["O", 0.327, 0.0783, 0.2187], ["O", 0.022, 0.4514, 0.6639], ["Al", 0.7994, 0.2172, 0.251], ["Hf", 0.3491, 0.76, 0.1277], ["O", 0.545, 0.7288, 0.9298], ["Hf", 0.3052, 0.4837, 0.2484], ["O", 0.9771, 0.8542, 0.611], ["O", 0.1291, 0.9101, 0.8674], ["O", 0.8508, 0.6162, 0.5542], ["O", 0.0593, 0.7023, 0.0446], ["O", 0.6233, 0.8037, 0.5891], ["O", 0.8314, 0.8562, 0.4661], ["O", 0.6235, 0.9098, 0.3592], ["Hf", 0.2647, 0.4619, 0.9722], ["O", 0.4808, 0.9342, 0.823], ["O", 0.1276, 0.3422, 0.0219], ["O", 0.8535, 0.7084, 0.9848], ["Hf", 0.7988, 0.8864, 0.6416], ["Hf", 0.4964, 0.3281, 0.0331], ["Al", 0.4096, 0.0779, 0.0829], ["O", 0.6813, 0.5092, 0.6786], ["O", 0.7746, 0.835, 0.2182], ["O", 0.4775, 0.5686, 0.6005], ["Hf", 0.6127, 0.2054, 0.4668], ["O", 0.0586, 0.2649, 0.5052], ["O", 0.9857, 0.6408, 0.7701], ["O", 0.3007, 0.8581, 0.2707], ["O", 0.7258, 0.6238, 0.1863], ["Hf", 0.1774, 0.9801, 0.282]]}, "run_times": ["r²SCAN and HSE06 on the channel's crystal in our DFT code (8 atoms): 120 s on 16 vCPUs (Intel Xeon).", "melt, quench and vibrations of the glass with PET-MAD, 6 runs (116 atoms): 1,861 to 2,797 s each on 4 vCPUs (AMD EPYC).", "r²SCAN relaxation of the glass in our DFT code, 6 runs (116 atoms): 190 to 754 s each on 16 vCPUs (AMD EPYC, Intel Xeon).", "levels of the glass in our DFT code, once with HSE06 and twice with dielectric-dependent PBE0, 6 runs (116 atoms): 586 to 992 s each on 16 vCPUs (AMD EPYC, Intel Xeon).", "melt and quench of the insulator on the channel with PET-MAD, 10 runs (220 atoms): 552 to 1,518 s each on 16 vCPUs (AMD EPYC, Intel Xeon).", "r²SCAN relaxation of the stack in our DFT code, 10 runs (220 atoms): 154 to 469 s each on 16 vCPUs (AMD EPYC, Intel Xeon)."]}